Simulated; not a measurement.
{"formula": "LiBeN2H5F4", "space_group": "Pna2_1", "property": "refractive index and optical absorption", "method": {"name": "r²SCAN by independent particles, moved to HSE06's gap, without excitons, local fields, phonons or spin–orbit coupling", "program": "dft", "known_error": "In our tests on 54 crystals with direct gaps over 1.2 eV, it missed the refractive index measured below the gap by 3% on average, while Abbe numbers were about a quarter too high, and absorption near the edge was often only half the measured."}, "notes": ["The onsets rest on HSE06's gap, which is too narrow in such halides, and leave out excitons, which lower a real edge and so take back part of that error. In our tests on five, that gap lay from 1.5 eV under the measured edge of absorption to 0.3 above it.", "Coordinates of k are in the reciprocal axes of the conventional cell.", "The remaining notes are on the crystal's structure and ground state.", "The gap in r²SCAN is typically 20 to 30% too narrow, by our tests."], "structure": {"cell": {"a": 9.789, "b": 8.807, "c": 5.046}, "sites": [["Li", "4a", 0.1817, 0.0635, 0], ["Be", "4a", 0.158, 0.8712, 0.4995], ["N", "4a", 0.0222, 0.5868, 0.9861], ["N", "4a", 0.0562, 0.275, 0.4916], ["H", "4a", 0.0099, 0.5397, 0.8009], ["H", "4a", 0.0265, 0.1986, 0.349], ["H", "4a", 0.0463, 0.2265, 0.6766], ["H", "4a", 0.122, 0.6174, 0.0039], ["H", "4a", 0.1575, 0.3009, 0.4593], ["F", "4a", -0.0025, 0.8587, 0.4821], ["F", "4a", 0.195, 0.8868, 0.8003], ["F", "4a", 0.2029, 0.015, 0.3496], ["F", "4a", 0.2215, 0.7274, 0.3803]], "relaxed_in": "r²SCAN", "starting_structure": "a measured one from the Crystallography Open Database"}, "values": {"refractive_index_at_long_wavelengths": 1.41, "electronic_permittivity": 1.99, "refractive_index_at_589_nm": 1.42, "refractive_index_at_589_nm_by_polarisation": {"along a": 1.41, "along b": 1.42, "along c": 1.42}, "birefringence_at_long_wavelengths": 0.009, "birefringence_at_589_nm": 0.009, "abbe_number": 100, "onset_of_direct_absorption_at_1_per_μm_eV": 7.94, "onset_above_band_gap_eV": 0.41, "onset_of_direct_absorption_at_10_per_μm_eV": 9.89, "direct_absorption_at_589_nm_per_μm": 0, "efficiency_of_an_ideal_solar_cell_0.5_μm_thick_by_direct_absorption_percent": 0.0}, "measured": ["Measured: refractive index 1.4114 (single crystal, at 468 nm, greatest principal value).", "Measured: refractive index 1.3983 (at 1064 nm, middle principal value).", "Measured: refractive index 1.4101 (single crystal, at 468 nm, middle principal value).", "Measured: refractive index 1.4061 (single crystal, at 468 nm, least principal value).", "Measured: refractive index 1.3962 (at 1064 nm, least principal value)."], "ground_state": {"method": "r²SCAN", "program": "dft", "energy_above_hull_meV_per_atom": 107, "magnetic_order": "none"}, "notes_on_the_results": {"notes": ["Every transition is moved up by 1.23 eV, which makes the least direct gap 7.53 eV, as in HSE06. That is also its band gap.", "The transition across r²SCAN's least direct gap, at a point near k = (0, 0.17, 0), is weak: its Kane energy 2|p|²/m is 0.09 eV, as a mean over polarisations (0.01 along a, 0.06 along b and 0.19 along c). That is summed over the 2 transitions within about 0.03 eV of the lowest. The first transition at that point whose mean Kane energy is 1 eV or more lies 2.38 eV higher.", "Direct absorption that is under 1 per μm, but can still matter in a thick piece, begins at the least direct gap of 7.53 eV.", "Some polarisation reaches 1 per μm at 7.65 eV, and at 8.52 eV all of them do, a spread of 0.87 eV. By axis, it is first reached at 8.52 eV along a, 7.87 eV along b and 7.65 eV along c. In between, the strongest absorption falls back to 1.2 per μm, at 8.31 eV.", "Up to 15 eV, the mean ε₂, smoothed, has peaks of 1.5 at 12.8 eV and 1.6 at 13.3 eV."]}, "run_times": {"this_property": ["HSE06 single point with band energies (52 atoms, 18 k-points, bands at 7 k-points): 48 s on 16 vCPUs (AMD EPYC).", "r²SCAN single point with independent-particle optics, 2 runs (52 atoms, 54 k-points): 25 s (1 k-point for the optics, 85 empty bands) and 5.0 min (121 empty bands) on 16 vCPUs (AMD EPYC).", "Together these used 1.7 vCPU-hours."]}}